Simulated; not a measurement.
{"formula": "La4Ti5Te3O24", "space_group": "P1", "property": "relaxed structure and formation energy", "method": {"name": "r²SCAN", "program": "dft", "known_error": "On oxides and halides in our tests, it missed measured formation enthalpies by 0.07 eV per atom and volumes by 1% on average. Its competing phases and elements may have used any of our builds. Put on one zero, their energies agreed within 0.13 meV per atom in nine of ten, but about one magnetic run in fifty ended in another state."}, "notes": ["A learned potential took the relaxation's first steps, and DFT finished it. No distortion of lower symmetry was looked for, except any that an order of spins or orbitals brings, so the crystal may be unstable against one.", "The values with spin–orbit coupling rest on a further run, with no atom moved. All the others leave it out.", "The hull is built from a list of measured and predicted phases of these elements, in the same method. Most of those were relaxed by a learned potential and then loosely by DFT, which in a few left the potential's cell as it was.", "In our tests the cohesive energies of 22 transition metals missed by 0.4 eV per atom on average, and a compound carries its elements' errors in proportion.", "A label such as La1 counts that element's sites, in the structure's order.", "Our list of phases has no other structure of this formula, so none was compared.", "The gap in r²SCAN is typically 20 to 30% too narrow, by our tests."], "caution": "Some of these results are doubtful; see the notes after them.", "structure": {"cell": {"a": 7.175, "b": 7.343, "c": 10.601, "alpha": 112.32, "beta": 109.23, "gamma": 91.22}, "sites": [["La", "1a", 0, 0, 0], ["La", "1a", 0.0374, 0.407, 0.4521], ["La", "1a", 0.51, 0.9926, 0.5022], ["La", "1a", 0.5639, 0.408, -0.0386], ["Ti", "1a", 0.1071, 0.5837, 0.1425], ["Ti", "1a", 0.1108, 0.0046, 0.6493], ["Ti", "1a", 0.6049, 0.5199, 0.6227], ["Ti", "1a", 0.6226, 0.0162, 0.167], ["Ti", "1a", 0.9437, 0.8636, 0.3349], ["Te", "1a", 0.442, 0.8446, 0.8251], ["Te", "1a", 0.4239, 0.3779, 0.2903], ["Te", "1a", 0.9618, 0.3713, 0.8039], ["O", "1a", 0.1002, 0.1117, 0.513], ["O", "1a", 0.0748, 0.6809, 1.0062], ["O", "1a", 0.1821, 0.9026, 0.8198], ["O", "1a", 0.1432, 0.3864, 0.249], ["O", "1a", 0.1986, 0.8205, 0.3091], ["O", "1a", 0.2228, 0.2815, 0.8207], ["O", "1a", 0.3528, 0.0995, 0.1526], ["O", "1a", 0.3341, 0.5889, 0.6706], ["O", "1a", 0.3988, -0.0229, 0.6925], ["O", "1a", 0.3797, 0.491, 0.1491], ["O", "1a", 0.4248, 0.2873, 0.4424], ["O", "1a", 0.5052, 0.7616, -0.0136], ["O", "1a", 0.515, 0.629, 0.4567], ["O", "1a", 0.6034, 0.0896, -0.0147], ["O", "1a", 0.6682, 0.9267, 0.3142], ["O", "1a", 0.6289, 0.3608, 0.7312], ["O", "1a", 0.6817, 0.3155, 0.2858], ["O", "1a", 0.6895, 0.7814, 0.7922], ["O", "1a", 0.8679, 0.0792, 0.6767], ["O", "1a", 0.8557, 0.615, 0.1734], ["O", "1a", 0.8987, 0.0298, 0.2109], ["O", "1a", 0.8325, 0.4828, 0.5964], ["O", "1a", 0.9382, 0.3178, 0.9635], ["O", "1a", 0.9902, 0.7647, 0.4844]], "relaxed_in": "r²SCAN", "before_relaxation": {"source": "a calculated one from the Materials Project", "space_group": "P1", "cell": {"a": 7.423, "b": 7.424, "c": 10.529, "alpha": 109.98, "beta": 110.39, "gamma": 91.19}, "sites": [["La", "1a", 0, 0, 0], ["La", "1a", 0.0005, 0.4932, 0.501], ["La", "1a", 0.4993, 0.9964, 0.4926], ["La", "1a", 0.5037, 0.496, 0.0046], ["Ti", "1a", 0.074, 0.5981, 0.1751], ["Ti", "1a", 0.0803, 0.0689, 0.6522], ["Ti", "1a", 0.5805, 0.5876, 0.6709], ["Ti", "1a", 0.5977, 0.0689, 0.1693], ["Ti", "1a", 0.9148, 0.9201, 0.3369], ["Te", "1a", 0.411, 0.9235, 0.8374], ["Te", "1a", 0.4178, 0.4092, 0.3302], ["Te", "1a", 0.9207, 0.4088, 0.832], ["O", "1a", 0.0328, 0.1644, 0.4944], ["O", "1a", 0.0397, 0.6608, 0.9968], ["O", "1a", 0.1304, 0.962, 0.8111], ["O", "1a", 0.1489, 0.4524, 0.3122], ["O", "1a", 0.1692, 0.8501, 0.31], ["O", "1a", 0.1696, 0.3551, 0.8178], ["O", "1a", 0.3295, 0.1447, 0.1877], ["O", "1a", 0.3349, 0.6139, 0.6768], ["O", "1a", 0.3439, 0.0512, 0.6753], ["O", "1a", 0.3619, 0.5344, 0.1887], ["O", "1a", 0.457, 0.3187, 0.4889], ["O", "1a", 0.4608, 0.8297, 0.0168], ["O", "1a", 0.5406, 0.6584, 0.4937], ["O", "1a", 0.5481, 0.1777, 0.0122], ["O", "1a", 0.652, 0.9562, 0.3182], ["O", "1a", 0.6531, 0.4506, 0.8144], ["O", "1a", 0.6691, 0.355, 0.3189], ["O", "1a", 0.6868, 0.8384, 0.8033], ["O", "1a", 0.8261, 0.147, 0.684], ["O", "1a", 0.834, 0.6377, 0.1873], ["O", "1a", 0.8557, 0.0364, 0.1856], ["O", "1a", 0.8663, 0.5274, 0.6869], ["O", "1a", 0.9566, 0.3237, 0.9936], ["O", "1a", 0.9603, 0.8269, 0.4991]]}}, "values": {"formation_energy_eV_per_atom": -2.84, "energy_above_hull_meV_per_atom": 7, "cohesive_energy_eV_per_atom": 6.01, "band_gap_eV": 2.33, "gap_is_direct": false, "least_direct_gap_eV": 2.37, "density_g_per_cm3": 5.39, "volume_Å3_per_atom": 13.36, "magnetic_order": "none", "formation_energy_with_spin_orbit_eV_per_atom": -2.834, "band_gap_with_spin_orbit_eV": 2.33, "least_direct_gap_with_spin_orbit_eV": 2.37, "dimensions_of_bonding": 3, "is_polar": true, "nearest_neighbours_Å": {"Ti–O": 1.75, "Te–O": 1.89, "La–O": 2.35}, "neighbours": {"La1": "8 O (6 at 2.43 to 2.55 and 2 at 2.90 to 2.91 Å) [1 more O at 3.52 Å]", "La2": "8 O at 2.38 to 2.95 Å", "La3 and La4": "7 O at 2.35 to 2.78 Å [more O from 3.11 Å]", "Ti1, Ti2, Ti3, Ti4 and Ti5": "6 O at 1.75 to 2.19 Å [TiO₆ octahedron, uneven bonds, angles 74 to 104°]", "Te1 and Te2": "6 O at 1.89 to 1.96 Å [TeO₆ octahedron, angles 79 to 99°]", "Te3": "5 O (3 at 1.93 to 2.00 and 2 at 2.24 to 2.35 Å)", "O1, O5, O15, O20 and O24": "2 Ti at 1.85 to 2.01 Å (96 to 100° apart) and 1 La at 2.38 to 2.56 Å", "O2": "1 Ti at 1.79 Å, 1 Te at 2.35 Å and 1 La at 2.43 Å", "O3, O6, O7, O8, O9, O10, O12, O13, O17 and O18": "1 Te at 1.89 to 1.97 Å, 1 Ti at 1.97 to 2.19 Å and 1 La at 2.35 to 2.63 Å", "O4, O11 and O14": "1 Te at 1.92 to 1.96 Å, 1 Ti at 2.01 to 2.15 Å (Te–O–Ti 99 to 100°) and 2 La (1 at 2.46 to 2.51 and 1 at 2.90 to 2.95 Å)", "O16": "1 Ti at 1.90 Å, 1 Te at 2.24 Å (Ti–O–Te 98°) and 2 La at 2.53 and 2.74 Å", "O19": "1 Ti at 1.92 Å, 1 Te at 2.00 Å (Ti–O–Te 100°) and 1 La at 2.52 Å", "O21": "2 Ti at 1.87 and 2.07 Å (97° apart) and 2 La at 2.51 and 2.83 Å", "O22": "1 Ti at 1.75 Å and 1 La at 2.38 Å", "O23": "1 Te at 1.93 Å, 1 Ti at 2.11 Å (Te–O–Ti 100°) and 2 La at 2.53 and 2.78 Å"}, "shortest_distances_of_other_pairs_Å": {"Ti–Ti": 2.87, "La–Ti": 3.56}, "lowest_mixture_of_other_formulas": [{"formula": "La2TeO6", "space_group": "P2_12_12_1", "share_of_atoms": 0.5, "formation_energy_eV_per_atom": -2.741, "structure_is_from": "the Materials Project"}, {"formula": "TiO2", "space_group": "I4_1/amd", "share_of_atoms": 0.389, "formation_energy_eV_per_atom": -3.326, "structure_is_from": "the Materials Project"}, {"formula": "TiTe3O8", "space_group": "Ia-3", "share_of_atoms": 0.111, "formation_energy_eV_per_atom": -1.645, "structure_is_from": "the Materials Project"}], "energy_above_that_mixture_meV_per_atom": 7}, "notes_on_the_results": {"notes": ["The crystal's relaxation moved far from the starting structure.", "Through its 7 to 8 O, each La shares edges with 0 to 2 La, 1 to 3 Ti and 1 to 2 Te, and corners with 0 to 2 La, 5 to 7 Ti and 2 to 4 Te. Through its 6 O, each Ti shares edges with 0 to 2 La, 0 to 3 Ti and 0 to 2 Te, and corners with 4 to 6 La and 0 to 1 Te. Through its 6 O, Te1 shares edges with 1 La and 3 Ti, and corners with 5 La. Through its 6 O, Te2 shares edges with 2 La and 3 Ti, and corners with 4 La. Through its 5 O, Te3 shares edges with 2 La and 2 Ti, and corners with 3 La and 1 Ti.", "The formation energy is relative to double hcp La, ω-Ti (lower in r²SCAN than its usual form), trigonal Te and O₂ molecules.", "The TiO₂ in the mixture lies 14 meV per atom below its usual form, which is in space group P4_2/mnm (COD 9001681).", "No moments survive from a start with parallel spins.", "The band gap is indirect, from the zone-boundary point k = (0, 0.5, −0.5) to Γ. The least direct gap lies at the zone-boundary point k = (0, 0.5, 0). Here k is in the reciprocal axes of the conventional cell."]}, "run_times": {"relaxation_and_ground_state": ["The learned potential PET-MAD, first guess at the structure, which DFT may not use (36 atoms): 31 s on 4 vCPUs (AMD EPYC).", "r²SCAN single point, 3 runs (36 atoms): from 41 s (18 k-points) to 1.7 min (84 k-points) on 4 vCPUs (Intel Xeon 6975P-C), summing to 3.8 min.", "r²SCAN relaxation (36 atoms, 3×3×3 k-mesh, 14 steps): 95 s on 16 vCPUs (Intel Xeon).", "r²SCAN single point with band energies (36 atoms, 30 k-points, bands at 106 k-points): 89 s on 16 vCPUs (AMD EPYC).", "r²SCAN single point with band energies (36 atoms, 30 k-points, bands at 52 k-points): 4 s on one H100 GPU.", "r²SCAN+SOC single point with band energies (36 atoms, 18 k-points, bands at 13 k-points): 55 s on 16 vCPUs (AMD EPYC).", "Together these used 81 vCPU-minutes and 4 s of an H100."]}}